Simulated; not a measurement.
{"formula": "Sr5Sb2OS", "space_group": "P4/mmm", "property": "orbital make-up of the electronic states", "method": {"name": "r²SCAN+rVV10, with Löwdin's projections of the states", "program": "our DFT code", "known_error": "In our tests on 61 crystals, our DFT code and VASP agreed within 0.05 eV on a centre and 1 point on a share nine times in ten, but another choice of orbitals often changes a share by 10 to 60% of itself, and typically moves a centre by 0.1 eV, or by 0.3 for an early metal's d and 0.7 for a metal's p."}, "notes": ["Our DFT code projects the states on free atoms' orbitals, made orthogonal by Löwdin's method, and our own script averages over energy, so counts and shares are approximate.", "A shell's centre is the mean energy of the middle 80% of its filled states, over all its element's atoms, and its marks are the means around their 10% and 90% points. Its count includes its share of the bonds, so a formally empty shell has one too.", "What a shell has below the lowest energy that is counted, as in the 2s bands of N, O and F, is left out, so its count can be short.", "Energies are from the valence-band top, and states are counted down to −12 eV, or −17 for Sb 5s. A shell may have gaps between its marks, so its centre is a mean and needn't be a level. Weight in a distant band can pull a mark far out, and the centre too.", "The shares of the highest filled and the lowest empty state are means over any states that are degenerate with them. Those within 0.3 eV can differ, since a flatter band nearby can outweigh that state.", "The rest of the states lies in shells that aren't named, such as most elements' outer s, or in no orbital, as between the atoms. Most metals' empty p shells aren't projected on, so their neighbours' counts and shares take in part of that weight.", "The empty d shell of Sr is projected on for the shares, and not for the counts.", "The d shell of Sr is wide enough to take in part of the neighbours' states, so its weight in the filled states can be too high.", "These states are calculated without spin–orbit coupling, which would split Sb 5p.", "The remaining notes are on the crystal's structure and ground state.", "The gap in r²SCAN+rVV10 is typically 20 to 30% too narrow, by our tests.", "With spin–orbit coupling a gap in r²SCAN+rVV10 is usually too narrow, so it needn't be nearer the real one than the gap without."], "values": {"filled_shells": {"Sb 5s": {"electrons_per_atom": 1.8, "centre_eV": -8.12, "lower_mark_eV": -8.3, "upper_mark_eV": -7.9}, "Sb 5p": {"electrons_per_atom": 5.0, "centre_eV": -1.23, "lower_mark_eV": -2.1, "upper_mark_eV": -0.6}, "O 2p": {"electrons_per_atom": 5.4, "centre_eV": -3.2, "lower_mark_eV": -3.8, "upper_mark_eV": -2.4}, "S 3p": {"electrons_per_atom": 5.4, "centre_eV": -2.51, "lower_mark_eV": -3.0, "upper_mark_eV": -1.9}}, "shares_within_0.3_eV_of_the_valence_band_top_percent": {"Sb 5p": 84, "Sr 4d": 11, "O 2p": 1, "the rest": 3}, "shares_within_0.3_eV_of_the_conduction_band_bottom_percent": {"Sr 4d": 90, "Sb 5p": 3, "the rest": 6}, "shares_of_the_highest_filled_state_percent": {"Sb 5p": 93, "Sr 4d": 2, "O 2p": 2, "the rest": 3}, "shares_of_the_lowest_empty_state_percent": {"Sr 4d": 96, "the rest": 4}}, "structure": {"cell": {"a": 4.852, "c": 11.596}, "sites": [["Sr", "1a", 0, 0, 0], ["Sr", "2e", 0, 0.5, 0.5], ["Sr", "2h", 0.5, 0.5, 0.2475], ["Sb", "2g", 0, 0, 0.2911], ["O", "1d", 0.5, 0.5, 0.5], ["S", "1c", 0.5, 0.5, 0]], "relaxed_in": "r²SCAN+rVV10", "starting_structure": "a calculated one from the Alexandria database"}, "ground_state": {"method": "r²SCAN+rVV10", "program": "our DFT code", "energy_above_hull_meV_per_atom": 70, "magnetic_order": "none"}, "run_times": {"this_property": ["Our DFT code, r²SCAN+rVV10 single point with density of states, 2 runs (9 atoms, 75 k-points, 720-point k-mesh for the density of states): 14 s each on 16 vCPUs (AMD EPYC).", "Of these, the runs added for the analysis of the shells (methods run: r²SCAN+rVV10) used 3.7 vCPU-minutes.", "Of these, the runs added for the analysis of the band edges (methods run: r²SCAN+rVV10) used 3.7 vCPU-minutes.", "A calculation may also rest on runs that weren't added for it."]}}